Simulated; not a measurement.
{"formula": "V6GaSn", "space_group": "Amm2", "property": "plasma frequency and Fermi velocity", "method": {"name": "r²SCAN", "program": "The DFT code and BoltzTraP2 26.3.1", "known_error": "In our tests on 28 metals, its plasma frequencies missed the measured ones by 13% in the median and were mostly too high, most of all in the magnets Fe and FeSn, at 1.7 and 2.6 times the measured."}, "notes": ["BoltzTraP2 interpolated the bands from 162 irreducible k-points. The sums over the Fermi surface are at 300 K, without spin–orbit coupling. The plasma frequency is Drude's, unscreened. All electrons are taken to have one mean free path λ, which isn't calculated. Correlations that make electrons heavier are left out.", "These are the figures of the magnetic order that is given, and can change much with that order.", "The remaining notes are on the crystal's structure and ground state.", "r²SCAN can give a metal moments that are too large, or that the real one lacks, and can choose the wrong order.", "r²SCAN's large moments on V made several metals' volumes over 5% too large in our tests."], "structure": {"cell": {"a": 4.384, "b": 5.94, "c": 9.039}, "sites": [["V", "2a", 0, 0, 0], ["V", "2b", 0.5, 0, 0.262], ["V", "4d", 0, 0.2316, 0.2335], ["V", "4e", 0.5, 0.2515, 0.5253], ["Ga", "2a", 0, 0, 0.4819], ["Sn", "2b", 0.5, 0, 0.7784]], "relaxed_in": "r²SCAN", "starting_structure": "a calculated one from the Alexandria database"}, "values": {"plasma_frequency_eV": 1.91, "rms_fermi_velocity_1e5_m_per_s": 1.67, "resistivity_times_mean_free_path_1e-16_ohm_m2": 23.6, "lowest_plasma_frequency_eV": 1.56, "highest_plasma_frequency_eV": 2.35, "resistivity_times_mean_free_path_along_best_axis_1e-16_ohm_m2": 16.8, "resistivity_times_mean_free_path_along_worst_axis_1e-16_ohm_m2": 33.3}, "ground_state": {"method": "r²SCAN", "program": "dft", "energy_above_hull_meV_per_atom": 30, "magnetic_order": "antiferromagnetic"}, "notes_on_the_results": {"notes": ["The plasma frequency is 2.35 eV along a, 1.74 along c and 1.56 along b, with a root mean square of 1.91. On their own k-mesh, these sums have 0.74 states per eV and atom at the Fermi level.", "The resistivity times λ is 16.8 × 10⁻¹⁶ Ω m² along a, 26.6 along c and 33.3 along b, with a harmonic mean of 23.6."]}, "run_times": {"this_property": ["r²SCAN single point with band energies, 3 runs (16 atoms, 360 k-points, spin-polarised): from 47 s (bands at 69 k-points) to 7.5 min (bands at 320 k-points) on 16 vCPUs, summing to 9.8 min.", "BoltzTraP2, band interpolation and Boltzmann transport, 2 runs (16 atoms, 16 bands): 3 s (69 irreducible k-points) and 4 s (162 irreducible k-points) on 4 vCPUs (Intel Xeon).", "Together these used 2.6 vCPU-hours."]}}